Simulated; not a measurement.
{"formula": "FrMnF3", "space_group": "R-3m", "property": "refractive index and optical absorption", "method": {"name": "r²SCAN+U by independent particles, moved to HSE06's gap, without excitons, local fields, phonons or spin–orbit coupling", "program": "dft", "known_error": "We have no test on magnets, and in our tests on 54 other crystals with direct gaps over 1.2 eV, it missed the refractive index measured below the gap by 3% on average."}, "notes": ["In a magnet one shift for all transitions is crude, and those within an ion's own shell, which colour many such crystals, are missing.", "The onsets share the error of HSE06's gap. We have no test on such salts of divalent manganese, and in our tests on ten ionic halides without moments, to which it gave 4 to 6 eV, HSE06 was 1.1 to 2.6 eV narrower than the measured band gap.", "The remaining notes are on the crystal's structure and ground state.", "Nearly all the compounds of Fr from which the hull is built are copies of like elements' compounds, so a missing competing phase is likelier than usual.", "In our tests on five chlorides and bromides, the gap in r²SCAN with a U was up to 1.5 eV too narrow. We have tested no fluoride, whose gap may be several eV too narrow.", "r²SCAN+U can choose the wrong magnetic order, or give one to a crystal that really has none."], "caution": "The crystal's structure or ground state is in some doubt; see the notes after the results.", "values": {"refractive_index_at_long_wavelengths": 1.57, "electronic_permittivity": 2.48, "refractive_index_at_589_nm": 1.59, "refractive_index_at_589_nm_by_polarisation": {"across c": 1.58, "along c": 1.59}, "birefringence_at_long_wavelengths": 0.007, "birefringence_at_589_nm": 0.007, "abbe_number": 71, "onset_of_direct_absorption_at_1_per_μm_eV": 6.3, "onset_above_band_gap_eV": 1.44, "onset_of_direct_absorption_at_10_per_μm_eV": 7.58, "direct_absorption_at_589_nm_per_μm": 0, "efficiency_of_an_ideal_solar_cell_0.5_μm_thick_by_direct_absorption_percent": 0.0}, "structure": {"cell": {"a": 6.405, "c": 23.445}, "sites": [["Fr", "3a", 0, 0, 0], ["Fr", "6c", 0, 0, 0.213], ["Mn", "3b", 0, 0, 0.5], ["Mn", "6c", 0, 0, 0.3771], ["F", "9e", 0.5, 0, 0], ["F", "18h", 0.1431, 0.8569, 0.5599]], "relaxed_in": "r²SCAN+U (U = 1.7 eV on Mn)", "starting_structure": "a guess, made by putting other elements into another crystal's structure, with its cell estimated from like compounds, by learned potentials and a fit to DFT's volumes"}, "ground_state": {"method": "r²SCAN+U", "program": "dft", "energy_above_hull_meV_per_atom": 9, "magnetic_order": "antiferromagnetic"}, "notes_on_the_results": {"notes": ["Every transition is moved up by 0.97 eV, which makes the least direct gap 4.87 eV, as in HSE06. That is also its band gap, to within 0.02 eV.", "The transition across r²SCAN+U's least direct gap is forbidden or nearly so: its Kane energy 2|p|²/m is under 0.01 eV. The first transition at that point whose mean Kane energy is 1 eV or more lies 2.83 eV higher.", "Direct absorption that is under 1 per μm, but can still matter in a thick piece, begins at the least direct gap of 4.87 eV.", "The polarisations' onsets lie close together: their spread, from where one reaches 1 per μm to where all do, is 0.05 eV.", "Up to 12 eV, the mean ε₂, smoothed by 0.1 eV, has peaks of 0.76 at 8.2 eV and 2.7 at 11.3 eV.", "The remaining notes are on the crystal's structure and ground state.", "The crystal lies 9 meV per atom above another structure of this formula, one built by analogy with a form of CsMnF₃, in space group P6_3/mmc."]}, "run_times": {"this_property": ["HSE06 single point with band energies (30 atoms, 16 k-points, bands at 1 k-point, spin-polarised): 57 s on 32 vCPUs (Intel Xeon).", "r²SCAN+U single point with independent-particle optics, 2 runs (30 atoms, 98 k-points, spin-polarised): 1.9 min (1 k-point for the optics, 89 empty bands) and 42 min (139 empty bands, k·p interpolation between the k-points) on 16 vCPUs (Intel Xeon).", "Together these used 12 vCPU-hours."]}}